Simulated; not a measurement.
{"formula": "Hf0.938V0.062O2", "space_group": "P2_1/c", "property": "random alloy", "of": {"alloy": "Hf1-xVxO2", "x": 0.062}, "method": {"name": "r²SCAN on a special quasirandom cell of 48 atoms, at 0 K and without the entropy of mixing; the gap is HSE06's without spin–orbit coupling, from that cell's highest filled level to its lowest empty one", "program": "The DFT code, and icet 4.0 for the arrangement", "known_error": "In our tests on seven magnetic oxides of Ti or V, HSE06's gap was 0.9 to 2.2 eV wider than the measured one."}, "notes": ["The gap is that of one small arrangement, whose outermost levels may lie on a few atoms, so it can differ in a larger cell.", "In our tests two codes' mixing energies differed by up to 1.3 meV per atom, which here would be 0.07 eV in the interaction parameter.", "Without a U, r²SCAN's gap in a compound with moments on an open d shell can be several times too narrow, or missing.", "HSE06 can hold up the moments of an open d shell, and open a false gap in a compound that is really a metal, or make a real gap far too wide.", "r²SCAN can choose the wrong magnetic order for an end member, or give one to a crystal that really has none.", "The cell holds a single V atom, so it shows an isolated impurity and no clusters.", "The distances are means over each shared site's 7 nearest atoms.", "The formation energy is relative to hcp Hf, bcc V and O₂ molecules."], "values": {"band_gap_eV": 3.14, "mixing_energy_meV_per_atom": 12.9, "interaction_parameter_eV_per_shared_site": 0.658, "formation_energy_eV_per_atom": -3.711, "net_spin_moment_μB_per_atom": 0.02, "mean_sizes_of_spin_moments_in_atomic_spheres_μB": {"V": 0.81}, "density_g_per_cm3": 9.82, "volume_Å3_per_atom": 11.42, "volume_above_vegards_law_percent": 0.4, "mean_nearest_neighbour_distances_Å": {"Hf–O": 2.14, "V–O": 2.08}}, "structure": {"cell": {"a": 5.091, "b": 5.16, "c": 5.287, "beta": 99.44}, "sites": [[{"Hf": 0.938, "V": 0.062}, "4e", 0.224, 0.0427, 0.2917], ["O", "4e", 0.0519, 0.7428, 0.523], ["O", "4e", 0.4319, 0.1697, 0.6533]], "relaxed_in": "r²SCAN", "starting_structure": "one between the relaxed HfO2 and VO2, both begun in the structure of HfO2, which is a measured one from the Crystallography Open Database"}, "ground_state": {"method": "r²SCAN", "program": "dft", "energy_above_hull_meV_per_atom": 17}, "notes_on_the_results": {"notes": ["Among measured and predicted phases the hull is of HfO2 (P2_1/c), V9O17 (P-1) and HfV2O7 (Pa-3), and lies 4 meV per atom below the end members in this structure, from which the mixing energy is taken.", "The cell's spins were started in the ferromagnetic order that was found for VO2. No other start was tried, so a lower state may exist, and a real alloy's spins may be disordered. The mixing energy is taken from each end member's own lowest state, which for HfO2 has no moments.", "One atom has most of the cell's spin, so the net moment is an isolated impurity's, and tells of no order.", "The structure is the supercell's average, in HfO2's symmetry, and the atoms lie up to 0.12 Å from its sites. A learned potential took the relaxation's first steps, and DFT finished it."]}, "run_times": {"this_property": ["r²SCAN single point, 3 runs (12 atoms): from 9 s (48 k-points) to 20 s (280 k-points) on 4 vCPUs (Intel Xeon), summing to 43 s.", "r²SCAN relaxation (12 atoms, 72 k-points, 6 steps): 15 s on 4 vCPUs (Intel Xeon).", "r²SCAN single point with band energies (12 atoms, 72 k-points, bands at 147 k-points): 8 s on 16 vCPUs (Intel Xeon).", "r²SCAN single point with band energies, 3 runs (12 atoms, 72 k-points): from 9 s (bands at 10 k-points) to 12 s (bands at 11 k-points) on 4 vCPUs (Intel Xeon), summing to 32 s.", "r²SCAN+SOC single point with band energies (12 atoms, 48 k-points, bands at 15 k-points): 9 s on 16 vCPUs (Intel Xeon).", "The learned potential PET-OMat, first guess at the structure, which DFT may not use (12 atoms): 10 s on 4 vCPUs (AMD EPYC).", "r²SCAN single point, 6 runs (12 atoms): from 9 s (160 k-points, light settings) to 19 s (160 k-points, spin-polarised, light settings) on 4 vCPUs (AMD EPYC), summing to 87 s.", "r²SCAN single point, 12 runs (spin-polarised): from 6 s (12 atoms, 160 k-points, light settings) to 8.1 min (48 atoms, 180 k-points) on 16 vCPUs (AMD EPYC), summing to 10 min.", "r²SCAN relaxation, 4 runs (spin-polarised): from 16 s (12 atoms, 320 k-points, 7 steps) to 5.9 min (48 atoms, 80 k-points, 6 steps) on 16 vCPUs (AMD EPYC), summing to 6.7 min.", "r²SCAN single point with band energies, 6 runs (spin-polarised): from 15 s (12 atoms, 784 k-points, bands at 30 k-points) to 13 min (48 atoms, 180 k-points, bands at 179 k-points) on 16 vCPUs (AMD EPYC), summing to 25 min.", "The learned potential PET-OMat, relaxations of the shaken end members, with the choice of their supercell (48 atoms): 49 s on 4 vCPUs (AMD EPYC).", "icet and the learned potential PET-OMat, search for a special quasirandom structure, and its relaxation to start DFT from (48 atoms): 28 s on 4 vCPUs (AMD EPYC).", "HSE06 single point with band energies (48 atoms, 12 k-points, bands at 2 k-points, spin-polarised): 3.6 min on 32 vCPUs (AMD EPYC).", "Together these used 14 vCPU-hours.", "Of these, the runs added for a random alloy's supercell (methods run: r²SCAN, a learned potential, HSE06) used 14 vCPU-hours.", "A calculation may also rest on runs that weren't added for it.", "Its runs, timed or not, include those on its pure end members."]}}